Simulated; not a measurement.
{"formula": "Ti2V3Al2", "space_group": "C2/m", "property": "orbital make-up of the electronic states", "method": {"name": "r²SCAN, with Löwdin's projections of the states", "program": "our DFT code", "known_error": "In our tests on 61 crystals, our DFT code and VASP agreed within 0.05 eV on a centre and 1 point on a share nine times in ten, but another choice of orbitals often changes a share by 10 to 60% of itself, and typically moves a centre by 0.1 eV, or by 0.3 for an early metal's d and 0.7 for a metal's p."}, "notes": ["Our DFT code projects the states on free atoms' orbitals, made orthogonal by Löwdin's method, and our own script averages over energy, so counts and shares are approximate.", "A shell's centre is the mean energy of the middle 80% of its filled states, over all its element's atoms, and its marks are the means around their 10% and 90% points. Its count includes its share of the bonds, so a formally empty shell has one too.", "Energies are from the Fermi level, and states are counted down to −17 eV. A shell may have gaps between its marks, so its centre is a mean and needn't be a level. Weight in a distant band can pull a mark far out, and the centre too.", "Densities of states are of both spins, and are converged to about 5%, except beside narrow peaks and in dips. Those at the Fermi level are averaged over about 0.1 eV, so beside a steep edge they take in its tail.", "The rest of the states lies in shells that aren't named, such as most elements' outer s, or in no orbital, as between the atoms. Most metals' empty p shells aren't projected on, so their neighbours' counts and shares take in part of that weight.", "The remaining notes are on the crystal's structure and ground state.", "r²SCAN can give a metal moments that are too large, or that the real one lacks, and can choose the wrong order.", "r²SCAN's large moments on V made several metals' volumes over 5% too large in our tests."], "structure": {"cell": {"a": 9.263, "b": 4.384, "c": 5.316, "beta": 92.38}, "sites": [["Ti", "4i", 0.2799, 0, 0.1652], ["V", "2a", 0, 0, 0], ["V", "4i", 0.1322, 0, 0.5912], ["Al", "4i", 0.4211, 0, 0.713]], "relaxed_in": "r²SCAN", "starting_structure": "a calculated one from the Alexandria database"}, "values": {"filled_shells": {"Ti 3d": {"electrons_per_atom": 2.9, "centre_eV": -1.62, "lower_mark_eV": -3.6, "upper_mark_eV": -0.4}, "V 3d": {"electrons_per_atom": 3.9, "centre_eV": -1.74, "lower_mark_eV": -3.3, "upper_mark_eV": -0.7}, "Al 3p": {"electrons_per_atom": 2.6, "centre_eV": -2.9, "lower_mark_eV": -5.5, "upper_mark_eV": -1.0}}, "states_at_the_fermi_level_per_eV_per_atom": 0.73, "mean_states_per_eV_per_atom_in_ranges_from_the_fermi_level": {"−1.5 to 0 eV": 0.93, "−0.3 to 0 eV": 0.51, "0 to 0.3 eV": 0.72, "0 to 1.5 eV": 0.87}, "shares_at_the_fermi_level_percent": {"Ti 3d": 47, "V 3d": 39, "Al 3p": 6, "the rest": 8}, "states_at_the_fermi_level_per_eV_per_atom_of_its_element": {"Ti 3d": 1.21, "V 3d": 0.66, "Al 3p": 0.15}}, "ground_state": {"method": "r²SCAN", "program": "our DFT code", "energy_above_hull_meV_per_atom": 43, "magnetic_order": "antiferromagnetic"}, "notes_on_the_results": {"notes": ["Within 1.5 eV of the Fermi level the density of states, per eV and atom and averaged over about 0.1 eV, is highest (1.65) at −1.45 eV. It stays above half of that from −2.48 to −0.63 eV, which reaches beyond those 1.5 eV. Within 1.5 eV of the Fermi level it is lowest (0.34) at −0.30 eV."]}, "run_times": {"this_property": ["Our DFT code, r²SCAN single point with density of states (14 atoms, 224 k-points, 1,365-point k-mesh for the density of states, spin-polarised): 2.7 min on 16 vCPUs (Intel Xeon)."]}}